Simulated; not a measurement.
{"subject": "Zn₂SnO₄ with W on 25% of the Sn sites (3.1×10²¹ cm⁻³)", "series": ["Dopants on 25% of the Sn sites of Zn₂SnO₄ (3.1×10²¹ cm⁻³)", "W on Sn in Zn₂SnO₄"], "host": {"name": "Zn₂SnO₄", "space_group": "P4_122", "conventional_vectors_ang": {"a": [6.133, 0.0, 0.0], "b": [0.0, 6.133, 0.0], "c": [0.0, 0.0, 8.615]}, "about": "Its lattice was relaxed beforehand in our DFT code, with r²SCAN. It's an inverse spinel with its octahedral Zn and Sn ordered.", "conduction_edge_at": "Γ", "valence_edge_at": "0.56 of the way from Γ to Z"}, "cell": {"about": "One neutral dopant in a periodic cell with the undoped lattice, so the dopants form an ordered array, all of them substitutional, with no pairs, clusters or compensating defects. It doesn't show whether so much can be dissolved, or how much of it would be active in a real sample. In particular, one neutral dopant can't form a negative DX centre by taking another's electron.", "formula": "Zn8Sn3O16W", "nearest_dopants_apart_ang": 6.1, "vectors_ang": [[6.133, 0.0, 0.0], [0.0, 6.133, 0.0], [0.0, 0.0, 8.615]]}, "structure": {"method": "r²SCAN in VASP 6.6.1 (our patched build), on a k-mesh of 4×4×4, shifted off Γ, with our own optimiser. PBEsol first relaxed 6 starts with no symmetry in a cell of 56 atoms: the dopant on its site, with its neighbours moved out or in, with a bond broken in either of two ways, and shaken. r²SCAN then relaxed the lowest few there, each with the symmetry that it nearly had, and the best once more with no symmetry and a bond stretched. That search was repeated in a cell of 28 atoms, where free electrons cost more, and its best form, if new, was tried too. The lowest, and up to five others that might be lower at this concentration, were then relaxed in this cell. A form with less symmetry is taken only if it's lower by about 0.03 eV. In r²SCAN, a dopant whose valence differs from the replaced atom's began with a moment, and unless one is given lost it, or was lower without it. A hybrid's own relaxation, which wasn't run, might trap a carrier that this leaves free.", "known_error": "The search can miss a lower form for a dopant with two or more spare electrons. ", "site": "Sn site, beside 6 O", "point_group": "2", "keeps_the_site's_symmetry": true, "dopant's_move_ang": 0.0, "bonds_ang": ["O 1.986", "O 1.986", "O 2.068", "O 2.068", "O 2.092", "O 2.092"], "moment_bohr_magnetons": 1.95, "the_replaced_atom's_bonds_ang": ["O 2.035", "O 2.035", "O 2.080", "O 2.080", "O 2.112", "O 2.112"], "atoms_near_the_dopant_ang": ["W 0.000 0.000 0.000", "O 1.451 -1.356 0.040", "O -1.451 -1.356 -0.040", "O -1.428 1.494 -0.083", "O 1.428 1.494 0.083", "O 0.164 0.117 2.082", "O -0.164 0.117 -2.082"]}, "lattice_strain": {"method": "r²SCAN in VASP 6.6.1 (our patched build): the doped cell's stress, less the undoped cell's and corrected for the plane waves' cutoff and the forces left on its atoms, over the host's stiffness. This is the strain that would free the cell, to first order, averaged over the dopant's orientations. It includes the free carriers' own effect. The bands below are at the undoped lattice, and the gap's further change is the undoped host's under this strain, in r²SCAN.", "known_error": "Against measured lattices, for 17 dopants in Si, Ge, diamond, GaAs, GaSb and two oxides, the median error in the strain over the dopants' density was 0.25 Å³, or 9%, with every sign right, which passed our check. In those oxides, Nb's in SrTiO₃ was 1% too large, and Sn's in In₂O₃ 37% too small. It has no layered host. ", "mean_linear_strain_percent": -0.054, "by_axis_percent": {"across c": -0.275, "along c": 0.388}, "linear_strain_over_the_dopants'_density_ang3": -0.18, "gap's_further_change_eV": -0.007}, "bands": {"method": "Each method is a self-consistent run in VASP 6.6.1 (our patched build) on the structure above, with a Gaussian smearing of 0.08 eV and no spin–orbit coupling. Our own script unfolds its orbitals by projecting them on the host's Bloch states. A doped cell's band edge is where most of the weight of the host's edge state has gone, so the dopant's own states may lie in the gap beyond it. Where the dopant splits degenerate states, an edge or valley is the mean of those that fold onto one k-point of the cell. Changes are from the same cell with no dopant, and an edge's own shift is against the mean potential at the cores of the host's atoms beyond the dopant's neighbours. A share on an atom is that of the weight within all the atoms' spheres. Carriers count as free where over half of their orbital (or 35%, if that gives a whole number of them) lies on the host's few states nearest the edge, or nearly all on its nearest dozen, and the edge itself holds some. Two filled orbitals that share one such state evenly count as one. The plane waves reach 430 eV, with the PAW files O_GW, Sn_d, W_sv and Zn_GW. The undoped host's Fermi surface for that many carriers comes from fine k-meshes of its primitive cell, in the same method, at 0 K, and gives the rigid bands' values. The unfolded band's shift and slope at one pair of k-points then give the values with the dopant, and those with the same carriers in a uniform background in its place. Those points lie away from the array's Bragg planes, on HSE06's surface for the nearest of 0.5, 1, 2 or 3 carriers in the cell. An ordered array also slows an orbital just by mixing in the host's states that it folds nearby, as a random alloy wouldn't. So the slope is divided by that which the same mixture of up to 14 of the nearest would have in the rigid bands. The Fermi level and the edges keep the array's repulsion between those states, except among nearly level ones, whose mean is taken. The optical mass is ne²/ε₀ωp², with ωp unscreened, so a measured plasma edge lies lower by about √ε∞. It has no enhancement by phonons. None of these functionals has the carriers' dynamical screening, which narrows a real doped crystal's gap, and only the hybrid has part of their exchange. The absorption edge is the lowest vertical transition that the carriers don't block, whether or not it's allowed, with no excitons or band tails. The band that holds no carriers is taken to shift as its edge does. Levels are from the doped cell's valence edge, and their ranges are over the k-points that were run. The dopant's own are the states with over a quarter of their weight on it, within the energies that were looked at.", "known_error": "The masses missed our check against measured plasma energies: for 10 pairs of host and dopant, HSE06's median error was 32%, and the meta-GGAs' 19 to 34%. In HSE06, Mo in In₂O₃ got no mass, and counts as a miss. P in Ge was within 1%, Sn in In₂O₃ about 10% too light, C in GaAs 45% too heavy, and Nb in SrTiO₃ 65% too light. Two labs' masses for Al in ZnO themselves differ by a factor of 1.8. The rise of the absorption edge, or of the Fermi level over the valence edge, missed our check: for 10 donors in oxides and GaN, HSE06's was always above the measured one, by a median of 0.24 eV, or 82%, and the meta-GGAs' by 0.23 to 0.29 eV. It had the right order in 39 of the 41 pairs of one lab's samples that differ by over 0.05 eV. The gap's narrowing by carriers missed our check: for Si in β-Ga₂O₃ and Zn in GaAs, HSE06 gave only about 12% of that inferred from measurements, and the meta-GGAs about 5%. Which of a dopant's carriers are bound, and its own levels, weren't checked against measurements, and one dopant in a cell can't be a mixture of charge states. Mo on 6.25% of In₂O₃'s In sites has no free electrons here in HSE06, though measured Mo-doped films have 2 to 5×10²⁰ cm⁻³. In our tests on F in ZnO and Al in Si, a cutoff of 620 eV with finer grids moved the meta-GGAs' change of gap, Fermi level and mass by at most 1%. For Al in 54 atoms of Si, a finer k-mesh moved HSE06's by 3%, 1% and under 1%. The array's shape matters. For 147 dopants in two shapes of cell, scaled to one concentration, r²SCAN's change of gap differed by a median of 0.012 eV (28% of it), and for one in ten by over 0.04 eV, or more than its own size. Between two shapes of cell, for 120 donors and acceptors in r²SCAN, the dopant's effect on the Fermi level differed by a median of 0.006 eV (2% of its depth), and for one in ten by over 0.04 eV (9%). Its effect on the mass differed by under 4% of the mass for nine in ten. ", "HSE06, a screened hybrid": {"k_mesh": "3×3×3, through Γ", "spin": "It was started with a moment, and the array's moments are all parallel. An edge's level is the two spins' mean.", "outcome": "It gives no free carriers.", "moment_bohr_magnetons": {"cell": 2.0, "in_the_dopant's_sphere": 1.57, "in_its_neighbours'": 0.06}, "undoped_gap_eV": 3.228, "gap_change_eV": 0.285, "conduction_edge": {"shift_eV": 0.271, "weight_kept_percent": 88, "on_the_dopant_percent": 4.3, "minority_spin_over_majority_eV": 0.012}, "valence_edge": {"shift_eV": -0.014, "weight_kept_percent": 96, "on_the_dopant_percent": 0.3, "split_in_the_majority_spin_between": [{"shift_eV": -0.121, "weight_percent": 27}, {"shift_eV": 0.011, "weight_percent": 68}], "minority_spin_over_majority_eV": 0.029}, "gap_between_the_cell's_filled_and_empty_bands_at_the_k_points_run_eV": 0.532, "conduction_band_at_the_level_that_one_electron_for_each_dopant_would_reach": {"slope_over_the_undoped_band's": 0.93, "with_only_the_seven_nearest_put_down_to_the_array": 0.93, "with_the_array's_own_slowing": 0.87, "weight_kept_percent": 79, "on_the_dopant_percent": 9.0, "mostly_in_its_shell": "d", "on_the_replaced_atom_when_undoped_percent": 6.1}, "impurity_bands_in_the_gap": [{"spin": "majority", "mean_eV": 2.82, "range_eV": [2.66, 2.97], "filled_percent": 100, "on_the_dopant_percent": 74, "on_its_neighbours_percent": 15, "can_hold_electrons": 2}], "dopant's_own_levels": [{"shell": "d", "lies": "in the gap", "spin": "majority", "mean_eV": 2.82, "range_eV": [2.66, 2.97], "filled_percent": 100, "on_the_dopant_percent": 74}, {"shell": "d", "lies": "in the conduction band", "spin": "majority", "mean_eV": 5.01, "range_eV": [4.59, 5.18], "filled_percent": 0, "on_the_dopant_percent": 72}, {"shell": "d", "lies": "in the conduction band", "spin": "minority", "mean_eV": 6.07, "range_eV": [5.51, 6.77], "filled_percent": 0, "on_the_dopant_percent": 65}], "energies_looked_at_eV": [-1.1, 7.0], "notes": ["The cell's own gap is narrower than that between these edges, since other states lie between them."]}, "r²SCAN, a meta-GGA": {"k_mesh": "6×6×6, shifted off Γ", "spin": "It was started with a moment, and the array's moments are all parallel. An edge's level is the two spins' mean.", "outcome": "States that aren't host-like lie at the Fermi level and pin it, so each dopant gives about 0.07 free electrons to the host's conduction band, or 2.2×10²⁰ cm⁻³. That is our estimate of what the band holds once it has one Fermi level with those states, whose own levels are held fixed. The run's coarse k-mesh counts 0.07. It's more sensitive still to the dopant's bonds, which are r²SCAN's in every method. ", "moment_bohr_magnetons": {"cell": 1.93, "in_the_dopant's_sphere": 1.48, "in_its_neighbours'": 0.08}, "undoped_gap_eV": 2.006, "gap_change_eV": 0.248, "conduction_edge": {"shift_eV": 0.203, "weight_kept_percent": 75, "on_the_dopant_percent": 10.0, "split_in_the_majority_spin_between": [{"shift_eV": 0.145, "weight_percent": 75}, {"shift_eV": 0.444, "weight_percent": 18}], "minority_spin_over_majority_eV": 0.115}, "valence_edge": {"shift_eV": -0.046, "weight_kept_percent": 96, "on_the_dopant_percent": 0.4, "split_in_the_majority_spin_between": [{"shift_eV": -0.252, "weight_percent": 22}, {"shift_eV": -0.019, "weight_percent": 36}, {"shift_eV": 0.031, "weight_percent": 37}], "minority_spin_over_majority_eV": 0.025}, "free_electrons": {"with_the_dopant": {"fermi_level_above_the_conduction_edge_eV": 0.449, "fermi_level_above_the_valence_edge_eV": 2.703, "absorption_edge's_rise_eV": 0.679}, "undoped_with_rigid_bands": {"fermi_level_above_the_conduction_edge_eV": 0.474, "absorption_edge's_rise_eV": 0.468, "optical_mass_in_electron_masses": 0.315, "optical_mass_by_axis": {"across c": 0.314, "along c": 0.319}, "unscreened_plasma_energy_eV": 0.972, "states_at_the_fermi_level_per_eV_cm3": 7.8e+20}, "rigid_bands'_change_with_spin_orbit_coupling": {"fermi_level's_depth_eV": 0.0, "optical_mass_percent": 0}}, "conduction_band_at_the_level_that_one_electron_for_each_dopant_would_reach": {"slope_over_the_undoped_band's": 0.95, "with_only_the_seven_nearest_put_down_to_the_array": 0.95, "with_the_array's_own_slowing": 0.89, "weight_kept_percent": 84, "on_the_dopant_percent": 6.4, "mostly_in_its_shell": "d", "on_the_replaced_atom_when_undoped_percent": 5.5}, "dopant's_own_levels": [{"shell": "d", "lies": "in the conduction band", "spin": "majority", "mean_eV": 2.54, "range_eV": [2.33, 2.7], "filled_percent": 97, "on_the_dopant_percent": 73}, {"shell": "d", "lies": "in the conduction band", "spin": "majority", "mean_eV": 3.52, "range_eV": [3.25, 3.77], "filled_percent": 0, "on_the_dopant_percent": 71}, {"shell": "d", "lies": "in the conduction band", "spin": "minority", "mean_eV": 4.57, "range_eV": [3.94, 5.21], "filled_percent": 0, "on_the_dopant_percent": 65}], "energies_looked_at_eV": [-1.0, 5.8], "notes": ["The sampled k-points lie too far beyond this Fermi surface to give a mass with the dopant."]}, "TASK, a meta-GGA made for band gaps": {"k_mesh": "6×6×6, shifted off Γ", "spin": "It was started with a moment, and the array's moments are all parallel. An edge's level is the two spins' mean.", "outcome": "It gives no free carriers.", "moment_bohr_magnetons": {"cell": 2.0, "in_the_dopant's_sphere": 1.68, "in_its_neighbours'": -0.06}, "undoped_gap_eV": 2.893, "gap_change_eV": 0.296, "conduction_edge": {"shift_eV": 0.268, "weight_kept_percent": 83, "on_the_dopant_percent": 6.7, "minority_spin_over_majority_eV": 0.073}, "valence_edge": {"shift_eV": -0.028, "weight_kept_percent": 96, "on_the_dopant_percent": 0.4, "split_in_the_majority_spin_between": [{"shift_eV": -0.197, "weight_percent": 20}, {"shift_eV": 0.017, "weight_percent": 74}], "minority_spin_over_majority_eV": 0.014}, "gap_between_the_cell's_filled_and_empty_bands_at_the_k_points_run_eV": 0.334, "conduction_band_at_the_level_that_one_electron_for_each_dopant_would_reach": {"slope_over_the_undoped_band's": 0.98, "with_only_the_seven_nearest_put_down_to_the_array": 0.98, "with_the_array's_own_slowing": 0.9, "weight_kept_percent": 86, "on_the_dopant_percent": 4.3, "mostly_in_its_shell": "d", "on_the_replaced_atom_when_undoped_percent": 6.4}, "impurity_bands_in_the_gap": [{"spin": "majority", "mean_eV": 2.67, "range_eV": [2.49, 2.82], "filled_percent": 100, "on_the_dopant_percent": 73, "on_its_neighbours_percent": 16, "can_hold_electrons": 2}], "dopant's_own_levels": [{"shell": "d", "lies": "in the gap", "spin": "majority", "mean_eV": 2.67, "range_eV": [2.49, 2.81], "filled_percent": 100, "on_the_dopant_percent": 73}, {"shell": "d", "lies": "in the conduction band", "spin": "majority", "mean_eV": 3.8, "range_eV": [3.55, 4.04], "filled_percent": 0, "on_the_dopant_percent": 75}, {"shell": "d", "lies": "in the conduction band", "spin": "minority", "mean_eV": 5.57, "range_eV": [4.91, 6.44], "filled_percent": 0, "on_the_dopant_percent": 63}], "energies_looked_at_eV": [-1.1, 6.7], "notes": ["The cell's own gap is narrower than that between these edges, since other states lie between them."]}, "LAK, a meta-GGA made for gaps and bonding": {"k_mesh": "6×6×6, shifted off Γ", "spin": "It was started with a moment, and the array's moments are all parallel. An edge's level is the two spins' mean.", "outcome": "States that aren't host-like lie at the Fermi level and pin it, so each dopant gives about 0.02 free electrons to the host's conduction band, or 6.2×10¹⁹ cm⁻³. That is our estimate of what the band holds once it has one Fermi level with those states, whose own levels are held fixed. The run's coarse k-mesh counts 0.01. It's more sensitive still to the dopant's bonds, which are r²SCAN's in every method. ", "moment_bohr_magnetons": {"cell": 1.99, "in_the_dopant's_sphere": 1.56, "in_its_neighbours'": 0.08}, "undoped_gap_eV": 2.266, "gap_change_eV": 0.303, "conduction_edge": {"shift_eV": 0.275, "weight_kept_percent": 62, "on_the_dopant_percent": 16.0, "split_in_the_majority_spin_between": [{"shift_eV": 0.041, "weight_percent": 31}, {"shift_eV": 0.282, "weight_percent": 62}], "minority_spin_over_majority_eV": -0.014}, "valence_edge": {"shift_eV": -0.028, "weight_kept_percent": 96, "on_the_dopant_percent": 0.4, "split_in_the_majority_spin_between": [{"shift_eV": -0.202, "weight_percent": 22}, {"shift_eV": 0.014, "weight_percent": 73}], "minority_spin_over_majority_eV": 0.026}, "free_electrons": {"with_the_dopant": {"fermi_level_above_the_valence_edge_eV": 2.763}, "undoped_with_rigid_bands": {"fermi_level_above_the_conduction_edge_eV": 0.213, "absorption_edge's_rise_eV": 0.21, "optical_mass_in_electron_masses": 0.285, "optical_mass_by_axis": {"across c": 0.284, "along c": 0.288}, "unscreened_plasma_energy_eV": 0.546, "states_at_the_fermi_level_per_eV_cm3": 4.6e+20}}, "conduction_band_at_the_level_that_one_electron_for_each_dopant_would_reach": {"slope_over_the_undoped_band's": 0.97, "with_only_the_seven_nearest_put_down_to_the_array": 0.96, "with_the_array's_own_slowing": 0.91, "weight_kept_percent": 88, "on_the_dopant_percent": 4.2, "mostly_in_its_shell": "d", "on_the_replaced_atom_when_undoped_percent": 5.7}, "impurity_bands_in_the_gap": [{"spin": "majority", "mean_eV": 2.4, "range_eV": [2.31, 2.45], "filled_percent": 100, "on_the_dopant_percent": 73, "on_its_neighbours_percent": 14, "can_hold_electrons": 1}], "dopant's_own_levels": [{"shell": "d", "lies": "in the gap", "spin": "majority", "mean_eV": 2.5, "range_eV": [2.31, 2.65], "filled_percent": 99, "on_the_dopant_percent": 73}, {"shell": "d", "lies": "in the conduction band", "spin": "majority", "mean_eV": 3.75, "range_eV": [3.49, 3.99], "filled_percent": 0, "on_the_dopant_percent": 72}, {"shell": "d", "lies": "in the conduction band", "spin": "minority", "mean_eV": 5.13, "range_eV": [4.49, 5.96], "filled_percent": 0, "on_the_dopant_percent": 62}], "energies_looked_at_eV": [-1.0, 6.1], "notes": ["The sampled k-points lie too far beyond this Fermi surface to give a mass with the dopant."]}}, "run_times": ["PBEsol relaxation of a doped cell in VASP, 12 runs (28 to 56 atoms): 92 to 1,423 s each on 8 vCPUs (AMD EPYC, Intel Xeon).", "r²SCAN relaxation of a doped cell in VASP, 5 runs (28 to 56 atoms): 1,606 to 4,410 s each on 32 vCPUs (AMD EPYC, Intel Xeon).", "r²SCAN relaxation of a doped cell in VASP, 3 runs (28 atoms): 893 to 1,455 s each on 16 vCPUs (AMD EPYC, Intel Xeon).", "r²SCAN stress of the doped cell in VASP (28 atoms): 982 s on 32 vCPUs (AMD EPYC).", "r²SCAN stress of the undoped cell in VASP (28 atoms): 260 s on 16 vCPUs (Intel Xeon).", "r²SCAN bands of the doped cell in VASP (28 atoms): 813 s on 32 vCPUs (Intel Xeon).", "r²SCAN bands of the undoped cell in VASP (28 atoms): 406 s on 16 vCPUs (AMD EPYC).", "TASK bands of the doped cell in VASP (28 atoms): 1,172 s on 32 vCPUs (AMD EPYC).", "TASK bands of the undoped cell in VASP (28 atoms): 573 s on 16 vCPUs (Intel Xeon).", "LAK bands of the doped cell in VASP (28 atoms): 615 s on 32 vCPUs (AMD EPYC).", "LAK bands of the undoped cell in VASP (28 atoms): 308 s on 16 vCPUs (Intel Xeon).", "HSE06 bands of the doped cell in VASP (28 atoms): 7,197 s on 32 vCPUs (AMD EPYC).", "HSE06 bands of the undoped cell in VASP (28 atoms): 2,607 s on 32 vCPUs (AMD EPYC)."]}